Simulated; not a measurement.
{"formula": "BaSi6ON8", "space_group": "Imm2", "property": "lattice thermal conductivity", "of": {"temperature_K": 300}, "method": {"name": "the phonons' Boltzmann equation with three-phonon, four-phonon and isotope scattering, and wave-like tunnelling between branches, on forces from r²SCAN", "program": "The DFT code, phono3py 4.13 and FourPhonon 1.3, with our own scripts for the force constants", "known_error": "In our test of r²SCAN near 300 K on 44 crystals that are bonded in three dimensions, it lay typically 13% above single crystals' measured values and 50% above polycrystals', and one in ten was off by a factor of 2."}, "notes": ["The crystal is taken as perfectly ordered, and any mixing of its elements on one kind of site, as in a solid solution, would usually lower the conductivity, and greatly if their masses differ widely.", "The conductivity is a mean over directions, for the perfect lattice as it is at 0 K, whether or not that survives to this temperature.", "The force constants were fitted to the forces in 86 randomly displaced supercells, with Born charges found by perturbation theory with r²SCAN.", "The strongest bonds set the cubic forces' share, which says little of a loosely held atom.", "The carriers' medians are weighted by the heat that each mode carries, and that of the free path needn't be the product of the other two. These medians follow whichever modes still carry the heat, so more scattering can raise them.", "Branches are counted from the lowest at each wavevector.", "The phonons' mesh has 450 wavevectors, and a listed mode's share of the heat is that of all its equivalent wavevectors together. The modes nearest Γ also stand for the longer waves that the mesh misses, so their shares, and those of the lowest frequencies, depend on the mesh.", "Tunnelling between branches is in the conductivity, and is left out of the shares of the heat and of the medians.", "The grains' walls are taken to scatter every phonon.", "Wavevectors q are in the reciprocal axes of the conventional cell.", "The remaining notes are on the crystal's structure and ground state.", "The gap in r²SCAN is typically 20 to 30% too narrow, by our tests."], "caution": "Some of these results are doubtful; see the notes after them.", "structure": {"cell": {"a": 8.12, "b": 9.717, "c": 4.841}, "sites": [["Ba", "2a", 0, 0, 0], ["Si", "4d", 0, 0.339, 0.4615], ["Si", "8e", 0.1959, 0.3406, 0.9653], ["O", "2b", 0, 0.5, 0.379], ["N", "4c", 0.2282, 0, 0.4356], ["N", "4d", 0, 0.3121, 0.8111], ["N", "8e", 0.1747, 0.2776, 0.3037]], "relaxed_in": "r²SCAN", "starting_structure": "a calculated one from the Materials Project"}, "values": {"conductivity_W_per_m_K": 15, "conductivity_by_axis_W_per_m_K": null, "isotopically_pure_conductivity_W_per_m_K": 15, "conductivity_in_100_nm_grains_W_per_m_K": 10, "frequency_below_which_heat_is_carried_in_100_nm_grains_cm-1": {"50%": 227, "90%": 459}, "percent_of_heat_by_the_lowest_three_branches_in_100_nm_grains": 8, "lattice_thermal_diffusivity_mm2_per_s": 7.4, "isochoric_heat_capacity_MJ_per_m3_K": 2.0, "heat_carriers": {"median_free_path_nm": 23, "median_speed_km_per_s": 3.8, "median_lifetime_ps": 6.1, "percent_of_heat_capacity_that_carries_half_the_heat": 4.1}, "frequency_below_which_heat_is_carried_cm-1": {"50%": 183, "90%": 429}, "percent_of_heat_by_frequency_cm-1": {"0 to 100": 26, "100 to 200": 28, "200 to 300": 20, "300 to 400": 12, "400 to 500": 8, "500 to 600": 3, "over 600": 3}, "percent_of_heat_by_branch": {"1": 15, "2": 6, "3": 3, "4": 12, "5": 10, "6": 6, "7 to 48": 47}, "modes_that_carry_the_most_heat": [{"branch": 1, "at": "q = (0, 1/5, 0)", "equivalent_wavevectors": 2, "frequency_cm-1": 30, "speed_km_per_s": 4.2, "lifetime_ps": 310, "percent_of_heat": 5.8}, {"branch": 1, "at": "q = (0, 0, 1/9)", "equivalent_wavevectors": 2, "frequency_cm-1": 32, "speed_km_per_s": 3.8, "lifetime_ps": 200, "percent_of_heat": 3.6}, {"branch": 1, "at": "q = (1/5, 0, 0)", "equivalent_wavevectors": 2, "frequency_cm-1": 40, "speed_km_per_s": 4.3, "lifetime_ps": 110, "percent_of_heat": 2.7}, {"branch": 2, "at": "q = (0, 1/5, 0)", "equivalent_wavevectors": 2, "frequency_cm-1": 34, "speed_km_per_s": 4.6, "lifetime_ps": 90, "percent_of_heat": 2.0}, {"branch": 2, "at": "q = (1/5, 0, 0)", "equivalent_wavevectors": 2, "frequency_cm-1": 44, "speed_km_per_s": 4.0, "lifetime_ps": 68, "percent_of_heat": 1.5}, {"branch": 1, "at": "q = (1/5, 0, 1/9)", "equivalent_wavevectors": 4, "frequency_cm-1": 48, "speed_km_per_s": 3.1, "lifetime_ps": 52, "percent_of_heat": 1.1}, {"branch": 3, "at": "q = (0, 0, 1/9)", "equivalent_wavevectors": 2, "frequency_cm-1": 65, "speed_km_per_s": 4.7, "lifetime_ps": 37, "percent_of_heat": 1.0}, {"branch": 6, "at": "q = (0, 2/5, 1/9)", "equivalent_wavevectors": 4, "frequency_cm-1": 169, "speed_km_per_s": 7.9, "lifetime_ps": 8.2, "percent_of_heat": 0.8}], "heat_capacity_weighted_anharmonic_linewidth_percent_of_frequency": 0.67, "cubic_forces_at_classical_thermal_displacements_percent_of_harmonic": 11, "four_phonon_percent_of_heat_carrying_phonons_scattering": 10, "tunnelling_percent_of_conductivity": 2}, "ground_state": {"method": "r²SCAN", "program": "dft", "energy_above_hull_meV_per_atom": 0, "magnetic_order": "none"}, "notes_on_the_results": {"notes": ["The values by direction aren't settled, since the mesh of phonons is too coarse for them.", "The conductivity would be 16% higher without four-phonon scattering, and 1% lower in the relaxation-time approximation.", "Our own correction for the longest sound waves, which phono3py's mesh samples poorly, gives 8% of the conductivity.", "Tunnelling isn't calculated again for the mean values without four-phonon scattering, with one isotope of each element and in grains, but is held at 0.34 W/(m K).", "By the fitted force constants, the lowest optical mode at Γ is 76 cm⁻¹, moving the atoms mostly along b, with 68% of its kinetic energy on Ba, 16% on Si and 14% on N; and the lowest mode of the waves that double the cell, at q = (1/2, 1/2, 0), is 56 cm⁻¹, with 97% of its kinetic energy on Ba.", "A separate calculation of its harmonic spectrum, by frozen waves, found no imaginary mode at its own wavevectors."]}, "run_times": {"this_property": ["Drawing of randomly displaced supercells: 3 s on 4 vCPUs (Intel Xeon).", "r²SCAN single point, 34 runs: from 10 s (48 atoms, 6 k-points) to 23 s (48 atoms, 2×2×2 k-mesh) on 4 vCPUs (AMD EPYC), summing to 8.7 min.", "r²SCAN single point, 56 runs: from 5 s (80 atoms, 4 k-points) to 15 s (80 atoms, 2×2×2 k-mesh) on 16 vCPUs (AMD EPYC), summing to 9.4 min.", "r²SCAN DFPT permittivity and Born charges with their ground state (16 atoms, 45 k-points, further k-points of its own for the field's response): 12 s on 16 vCPUs (AMD EPYC).", "phono3py and FourPhonon, phonon Boltzmann transport with three-phonon scattering and randomly sampled four-phonon processes, after a fit of force constants to given forces (16 atoms, 450 three-phonon q-points): 3.5 min on 16 vCPUs (Intel Xeon).", "Together these used 4.1 vCPU-hours."]}}